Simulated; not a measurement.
{"series": "Guests put into the same voids of amorphous Ru₅₀Ta₅₀, in which only the guest changes", "guest": "P", "host": "amorphous Ru₅₀Ta₅₀", "what": "One extra P atom, put in turn into each cell's roomiest void and the roomiest that lies 4.5 Å or more from that, and the lowest way that was found out of the place in which it comes to rest. That can be the site of a host atom, which it has pushed away. These are single hops, often uphill or with neighbours moving too, and not a path across the film.", "method": "Plane-wave PAW DFT in our DFT code, in neutral cells at the host's own lattice, with a Gaussian smearing of 0.1 eV and no vibrational terms. r²SCAN relaxed the atoms to about 0.025 eV/Å, and ran climbing-image elastic bands to 0.06, at the one k-point (¼, ¼, ¼) and without the program's default test that a top has only one unstable direction. Its energies are single points with a search for lower electronic states, on a shifted 2×2×2 mesh, with a smooth cutoff centred on 510 eV, and are extrapolated to no smearing. PBEsol and RPBE have the same structures, scaled to the host's volume in that functional, with no relaxation or search of their own, so a very low barrier can come out negative. They start from r²SCAN's state, or for a foreign guest from V to Ni afresh, with a moment on it.", "search": "The learned potential PET-MAD-S 1.6 let the guest fall, up to six times, to any lower state that it found within 2 Å or behind a barrier under 0.3 eV. It then pulled it in up to 16 directions until it rested in a well 2 Å or more away, and relaxed up to six of those paths. r²SCAN ran up to four of the lowest. From r²SCAN's start, another learned potential then made bands to up to 32 points around the guest, and r²SCAN ran up to three of the lowest. Where r²SCAN met a lower start, both searches proposed again from there, for up to six rounds in all. r²SCAN's lowest band from the last start that moves the guest 1.8 Å or more is given, with any that ends in a well preferred.", "definitions": "The solution energy is the cell's with the guest, less the host's and that of an atom of the guest's element. Where the host relaxed to a lower state once the guest was taken out, that state is the reference (host_settled_by_eV). The barrier is the path's top over its start, and the top over the element is the sum of those two. Any settling of the glass along the path counts in its top and end. An element's reference is its crystal, relaxed in each functional: black P, which swells by over 30% in RPBE. A rate is (kT/h) exp(−barrier/kT), with that prefactor assumed, for a guest that is already at the start. It ignores the hop back, and so is no rate of diffusion. Neighbours lie within 0.45 Å of the sum of the two covalent radii. Charges and volumes are Bader's, and are null where the program warned of unstable basins at or beside the guest, and for Be, whose charges proved erratic. Moments are Hirshfeld's, and in a host that is otherwise no magnet a small one on the cell alone may be an artefact. atoms_near lists those within 3.6 Å of the guest, by their x, y and z from it in Å. band is at the one k-point, and gives each image's distance of the guest from its start in Å, and its energy in eV. Of the other bands, an unfinished one was usually stopped as too high, so its top is no saddle, and one to no well ends under 0.05 eV below its top. band's_warnings are the program's own codes. estimated_change_at_a_relaxed_volume_eV comes from the pressures and the bulk modulus, and isn't included in any value.", "lab_check": "This missed its check. In 16 scored cases in glasses of metals alone, the main method's mean barrier was on average 48% from the measured activation energy of diffusion (Hahn et al., 1987; Dörner and Mehrer, 1991; Sharma et al., 1994; Faupel et al., 2003; Rigoni et al., 2024), and too low in all, where our mark was 20%. So these single hops' barriers and rates shouldn't be taken for those of long-range diffusion. Changes between guests in one glass were off by a mean of 0.18 eV, or 65% of their measured size, and 8 of the 8 over 0.3 eV had the right sign. Ag's mean barrier in CuZr was 32% over a doubtful measurement that we had set aside beforehand. No solution energy was checked.", "known_errors": "Sites differ, so in nitrides and carbides a case's mean solution energy has a standard error of about 0.24 eV (34% of its typical size), and its mean barrier one of 0.23 eV (18%). In other hosts those are 0.16 eV (26%) and 0.18 eV (16%). A missed path leaves a barrier too high, and a missed site leaves a solution energy too high and usually its barrier too low. A settling of the glass that no run exposed counts as binding, and leaves a solution energy too low. The later rounds of the search lowered the first round's top by over 0.1 eV in 161 of 791 voids. In 5% of hops the motion across the top is chiefly the host's, so the barrier of the guest's own step may differ. In 15 cases, a search twice as hard from another seed moved 90 solution energies by a mean of 0.24 eV (31% of their mean size): 22 down and 14 up by over 0.1 eV, and at worst by 2.0. It moved 88 barriers by a mean of 0.29 eV (22% of their mean size): 22 down and 24 up by over 0.1 eV, and at worst by 2.5. It moved those 15 cases' mean barriers by a mean of 0.16 eV (12% of their mean size). Going from the one k-point to the mesh moved 1309 barriers of voids and vacancies by a mean of 0.05 eV (5% of their mean size), and a 3×3×3 mesh then moved 16 voids' barriers by a mean of 0.02 eV (1% of their mean size). VASP's r²SCAN, on the same structures, differed from 23 barriers by a mean of 0.005 eV (0.5% of their mean size). The test of a top's order left 13 voids' barriers unchanged, 12 of them in metallic glasses. Three more, in trial cells of nitrides, gave no comparison, as the repeat found a lower start. No larger cell was tried.", "the_host": {"cells": "3 periodic cells with no surface, chosen from four or five for a low energy and no strong Bragg peak, though so small a cell can be partly ordered or demixed. Learned potentials quenched them from the melt (NEP89, under 1 GPa, at about 9 K/ps; PET-MAD-S 1.6 at about 60 and 70 K/ps). The learned PET-MAD-S 1.6 annealed each briefly and kept whichever of 550 or more local disturbances, swaps of unlike atoms among them, lowered it, and r²SCAN relaxed it to about zero stress. Such a glass can still settle further, and a deposited film can be more porous, less pure or crystalline.", "atoms_in_a_cell": {"Ru": 50, "Ta": 50}, "in_r²SCAN_without_spin": {"density_g_cm3": 14.5, "one_cell's_rough_bulk_modulus_GPa": 250, "states_at_the_Fermi_level_per_eV_and_atom": 0.72, "mean_Bader_charges_e": {"Ru": -1.0, "Ta": 1.0}}}, "over_the_voids": {"solution_energy_eV": {"count": 6, "mean": {"r²SCAN": -1.73, "PBEsol": -1.85, "RPBE": -1.54}, "r²SCAN's_range": [-2.09, -1.34], "r²SCAN's_standard_error": 0.12, "methods'_agreement_beyond_0.05_eV": {"on_each_member's_sign": {"agree": 6, "disagree": 0}, "on_each_pair's_order": {"agree": 13, "disagree": 0, "too_close_to_tell": 2}}}, "barrier_eV": {"count": 6, "mean": {"r²SCAN": 1.13, "PBEsol": 1.12, "RPBE": 1.04}, "r²SCAN's_range": [0.55, 2.0], "r²SCAN's_standard_error": 0.2, "methods'_agreement_beyond_0.05_eV": {"on_each_member's_sign": {"agree": 6, "disagree": 0}, "on_each_pair's_order": {"agree": 13, "disagree": 0, "too_close_to_tell": 2}}}, "top_over_the_element_eV": {"count": 6, "mean": {"r²SCAN": -0.59, "PBEsol": -0.73, "RPBE": -0.5}, "r²SCAN's_range": [-1.36, 0.19], "r²SCAN's_standard_error": 0.22, "methods'_agreement_beyond_0.05_eV": {"on_each_member's_sign": {"agree": 6, "disagree": 0}, "on_each_pair's_order": {"agree": 13, "disagree": 0, "too_close_to_tell": 2}}}}, "voids": [{"cell": 1, "solution_energy_eV": {"r²SCAN": -1.92, "PBEsol": -2.07, "RPBE": -1.71}, "barrier_eV": {"PBEsol": 1.18, "RPBE": 1.14}, "top_over_the_element_eV": {"r²SCAN": -0.69, "PBEsol": -0.89, "RPBE": -0.57}, "end_over_start_eV": {"r²SCAN": 1.06, "PBEsol": 1.04, "RPBE": 1.02}, "barrier_in_VASP_on_the_same_structures_eV": {"r²SCAN": 1.23}, "log10_of_the_hop's_rate_per_s": {"100 °C": {"r²SCAN": -3.8, "PBEsol": -3.0, "RPBE": -2.5, "spread": 1.3}, "400 °C": {"r²SCAN": 3.9, "PBEsol": 4.3, "RPBE": 4.6, "spread": 0.7}}, "in_r²SCAN": {"start's_distance_from_the_void_Å": 0.9, "at_the_start": {"neighbours": {"Ru": {"count": 5, "shortest_Å": 2.27, "mean_Å": 2.53}, "Ta": {"count": 5, "shortest_Å": 2.41, "mean_Å": 2.74}}, "charge_e": -0.88, "volume_Å³": 14.3, "moment_μB": 0.0, "atoms_near": "Ru 1.66 -1.51 0.33; Ta -1.05 1.64 -1.42; Ru -2.30 -0.81 -0.03; Ru -1.38 1.33 1.65; Ru 1.44 0.61 2.04; Ta -0.52 -1.21 2.20; Ta 0.62 2.68 0.62; Ru -0.88 -1.17 -2.42; Ta 1.37 -0.09 -2.53; Ta -0.63 -2.94 -0.33; Ru 2.58 1.43 -0.90"}, "host_atoms_displaced_over_1_Å_at_the_start": {}, "rise_in_the_cell's_pressure_on_insertion_GPa": 1.58, "estimated_change_at_a_relaxed_volume_eV": {"solution_energy": -0.05, "barrier": -0.02}, "at_the_top": {"neighbours": {"Ru": {"count": 4, "shortest_Å": 2.24, "mean_Å": 2.39}, "Ta": {"count": 4, "shortest_Å": 2.53, "mean_Å": 2.62}}, "charge_e": -0.94, "volume_Å³": 14.7, "moment_μB": 0.0, "atoms_near": "Ru 1.82 -0.46 1.23; Ru -1.13 0.05 -1.97; Ru -2.29 0.17 0.91; Ta -0.79 2.40 -0.12; Ta -0.72 -2.33 0.71; Ru 1.46 -1.76 -1.18; Ta 1.47 1.03 -1.96; Ta -0.39 0.02 2.72; Ru 2.51 2.53 -0.02"}, "moving_most_across_the_top": "Ru, 2.3 Å from the guest", "at_the_end": {"neighbours": {"Ru": {"count": 4, "shortest_Å": 2.34, "mean_Å": 2.45}, "Ta": {"count": 6, "shortest_Å": 2.48, "mean_Å": 2.84}}, "charge_e": -1.0, "volume_Å³": 15.6, "moment_μB": 0.0}, "jump_Å": 1.89, "neighbours_left_behind": 3, "other_atoms_that_moved_over_1_Å": ["Ru 1.1", "Ru 1.0"], "band": [[0.0, 0.0], [0.1, 0.2], [0.3, 0.31], [0.6, 0.55], [0.8, 0.85], [1.1, 1.07], [1.4, 1.19], [1.6, 1.06], [1.9, 0.98]], "other_bands'_tops_eV": ["1.28", "1.28", "1.28", "2.47 (unfinished)"], "moved_with_spin": false, "rise_in_the_cell's_pressure_from_start_to_top_GPa": 0.32}}, {"cell": 1, "solution_energy_eV": {"r²SCAN": -1.81, "PBEsol": -2.0, "RPBE": -1.64}, "barrier_eV": {"r²SCAN": 2.0, "PBEsol": 2.14, "RPBE": 1.93}, "top_over_the_element_eV": {"r²SCAN": 0.19, "PBEsol": 0.14, "RPBE": 0.28}, "end_over_start_eV": {"r²SCAN": 1.41, "PBEsol": 1.58, "RPBE": 1.41}, "log10_of_the_hop's_rate_per_s": {"100 °C": {"r²SCAN": -14.1, "PBEsol": -16.1, "RPBE": -13.1, "spread": 3.0}, "400 °C": {"r²SCAN": -1.8, "PBEsol": -2.9, "RPBE": -1.3, "spread": 1.6}}, "in_r²SCAN": {"start's_distance_from_the_void_Å": 0.5, "at_the_start": {"neighbours": {"Ru": {"count": 5, "shortest_Å": 2.27, "mean_Å": 2.39}, "Ta": {"count": 4, "shortest_Å": 2.49, "mean_Å": 2.72}}, "charge_e": -0.8, "volume_Å³": 13.4, "moment_μB": 0.0, "atoms_near": "Ru -1.73 -1.40 -0.42; Ru 1.30 -1.42 1.34; Ru -0.12 1.03 2.11; Ru -0.31 0.31 -2.34; Ta 2.36 0.78 -0.03; Ta -2.06 1.39 0.18; Ru 0.19 2.56 -0.34; Ta 0.73 -2.20 -1.36; Ta -1.03 -1.76 2.48"}, "host_atoms_displaced_over_1_Å_at_the_start": {}, "rise_in_the_cell's_pressure_on_insertion_GPa": 1.63, "estimated_change_at_a_relaxed_volume_eV": {"solution_energy": -0.05, "barrier": -0.07}, "at_the_top": {"neighbours": {"Ru": {"count": 3, "shortest_Å": 2.23, "mean_Å": 2.31}, "Ta": {"count": 4, "shortest_Å": 2.41, "mean_Å": 2.61}}, "charge_e": -0.83, "volume_Å³": 15.1, "moment_μB": 0.0, "atoms_near": "Ru -1.46 -0.26 1.66; Ru -0.73 1.31 -1.75; Ru 2.04 -0.38 1.17; Ta 1.63 -1.20 -1.30; Ta 0.34 1.90 1.59; Ta -2.48 -0.55 -0.89; Ta 1.76 1.84 -1.29; Ru 0.51 -3.18 0.16; Ru -2.53 2.04 0.78; Ta 0.43 -2.31 2.59"}, "moving_most_across_the_top": "the guest", "at_the_end": {"neighbours": {"Ru": {"count": 4, "shortest_Å": 2.24, "mean_Å": 2.43}, "Ta": {"count": 5, "shortest_Å": 2.4, "mean_Å": 2.65}}, "charge_e": -1.0, "volume_Å³": 14.3, "moment_μB": 0.0}, "jump_Å": 2.77, "neighbours_left_behind": 5, "other_atoms_that_moved_over_1_Å": ["Ru 1.1"], "band": [[0.0, 0.0], [0.5, 0.44], [0.9, 0.58], [1.5, 1.14], [1.9, 1.42], [2.2, 1.82], [2.6, 1.55], [2.8, 1.3], [2.8, 1.35]], "band's_warnings": ["neb_end_point"], "other_bands'_tops_eV": ["1.95", "2.04", "2.04 (unfinished)", "2.10 (unfinished)", "2.19 (unfinished)"], "moved_with_spin": false, "rise_in_the_cell's_pressure_from_start_to_top_GPa": 0.88}}, {"cell": 2, "solution_energy_eV": {"r²SCAN": -1.8, "PBEsol": -1.92, "RPBE": -1.62}, "barrier_eV": {"r²SCAN": 1.13, "PBEsol": 1.14, "RPBE": 1.03}, "top_over_the_element_eV": {"r²SCAN": -0.68, "PBEsol": -0.78, "RPBE": -0.58}, "end_over_start_eV": {"r²SCAN": 0.93, "RPBE": 0.88}, "log10_of_the_hop's_rate_per_s": {"100 °C": {"r²SCAN": -2.3, "PBEsol": -2.6, "RPBE": -1.1, "spread": 1.5}, "400 °C": {"r²SCAN": 4.7, "PBEsol": 4.6, "RPBE": 5.4, "spread": 0.8}}, "in_r²SCAN": {"start's_distance_from_the_void_Å": 0.4, "at_the_start": {"neighbours": {"Ru": {"count": 5, "shortest_Å": 2.27, "mean_Å": 2.45}, "Ta": {"count": 4, "shortest_Å": 2.39, "mean_Å": 2.66}}, "charge_e": -0.88, "volume_Å³": 13.6, "moment_μB": 0.0, "atoms_near": "Ru -1.72 0.98 -1.11; Ru 1.73 0.70 1.29; Ta 0.82 -2.22 0.38; Ru 0.35 -0.65 -2.29; Ru -0.54 2.18 1.11; Ta -1.98 -1.46 0.52; Ta 1.14 1.80 -1.37; Ru -0.36 -0.82 2.65; Ta 3.07 -0.33 -0.78"}, "host_atoms_displaced_over_1_Å_at_the_start": {}, "rise_in_the_cell's_pressure_on_insertion_GPa": 1.75, "estimated_change_at_a_relaxed_volume_eV": {"solution_energy": -0.07, "barrier": -0.04}, "at_the_top": {"neighbours": {"Ru": {"count": 4, "shortest_Å": 2.25, "mean_Å": 2.27}, "Ta": {"count": 2, "shortest_Å": 2.37, "mean_Å": 2.45}}, "charge_e": -0.66, "volume_Å³": 13.6, "moment_μB": 0.0, "atoms_near": "Ru -1.85 1.27 -0.15; Ru 1.08 1.97 -0.10; Ru 1.36 -1.23 1.32; Ru -0.06 0.53 -2.27; Ta -0.47 -2.12 -0.96; Ta -0.09 1.06 2.28; Ta -0.82 -2.10 2.31; Ru 3.22 0.41 0.09; Ta -3.13 -1.11 0.44; Ru -2.44 -0.72 -2.21; Ta 2.41 -2.13 -1.01"}, "moving_most_across_the_top": "the guest", "at_the_end": {"neighbours": {"Ru": {"count": 4, "shortest_Å": 2.21, "mean_Å": 2.39}, "Ta": {"count": 4, "shortest_Å": 2.36, "mean_Å": 2.59}}, "charge_e": -0.92, "volume_Å³": 13.9, "moment_μB": 0.0}, "jump_Å": 2.59, "neighbours_left_behind": 5, "other_atoms_that_moved_over_1_Å": [], "band": [[0.0, 0.0], [0.1, 0.09], [0.8, 0.43], [1.5, 0.91], [2.1], [2.4, 1.08], [2.6, 0.99]], "other_bands'_tops_eV": ["1.24", "1.56", "1.51 (unfinished)", "1.51 (unfinished)", "2.74 (unfinished)"], "moved_with_spin": false, "rise_in_the_cell's_pressure_from_start_to_top_GPa": 0.49}}, {"cell": 2, "solution_energy_eV": {"r²SCAN": -1.38, "PBEsol": -1.48, "RPBE": -1.2}, "barrier_eV": {"r²SCAN": 1.16, "PBEsol": 1.1, "RPBE": 1.01}, "top_over_the_element_eV": {"r²SCAN": -0.22, "PBEsol": -0.38, "RPBE": -0.19}, "end_over_start_eV": {"r²SCAN": 0.68, "PBEsol": 0.62, "RPBE": 0.6}, "log10_of_the_hop's_rate_per_s": {"100 °C": {"r²SCAN": -2.8, "PBEsol": -1.9, "RPBE": -0.8, "spread": 2.0}, "400 °C": {"r²SCAN": 4.4, "PBEsol": 4.9, "RPBE": 5.6, "spread": 1.2}}, "in_r²SCAN": {"start's_distance_from_the_void_Å": 0.9, "at_the_start": {"neighbours": {"Ru": {"count": 4, "shortest_Å": 2.39, "mean_Å": 2.43}, "Ta": {"count": 5, "shortest_Å": 2.44, "mean_Å": 2.63}}, "charge_e": -1.03, "volume_Å³": 14.4, "moment_μB": 0.0}, "host_atoms_displaced_over_1_Å_at_the_start": {}, "rise_in_the_cell's_pressure_on_insertion_GPa": 1.92, "estimated_change_at_a_relaxed_volume_eV": {"solution_energy": -0.08, "barrier": -0.02}, "at_the_top": {"neighbours": {"Ru": {"count": 2, "shortest_Å": 2.34, "mean_Å": 2.45}, "Ta": {"count": 5, "shortest_Å": 2.39, "mean_Å": 2.61}}, "charge_e": -1.04, "volume_Å³": 15.9, "moment_μB": 0.0, "atoms_near": "Ru -0.14 2.33 -0.15; Ta 0.46 -1.43 -1.86; Ta -0.68 -0.50 2.30; Ta -2.44 0.53 0.19; Ta 2.29 1.03 0.06; Ru 0.12 -2.49 0.56; Ru 2.66 -1.40 0.67; Ta -1.14 1.80 -2.41; Ru -1.94 -0.50 -2.72; Ru 1.89 0.28 2.87; Ru -2.62 -1.93 1.41"}, "moving_most_across_the_top": "the guest", "at_the_end": {"neighbours": {"Ru": {"count": 2, "shortest_Å": 2.41, "mean_Å": 2.44}, "Ta": {"count": 7, "shortest_Å": 2.41, "mean_Å": 2.72}}, "charge_e": -1.27, "volume_Å³": 16.4, "moment_μB": 0.0}, "jump_Å": 3.5, "neighbours_left_behind": 6, "other_atoms_that_moved_over_1_Å": ["Ta 1.4", "Ru 1.2"], "band": [[0.0, 0.0], [0.0, 0.28], [0.2, 0.44], [0.9], [1.6, 0.39], [2.0, 0.71], [2.3, 0.63], [2.6, 0.81], [3.0, 0.69], [3.3, 0.74], [3.5, 0.62]], "band's_warnings": ["neb_end_point"], "other_bands'_tops_eV": ["0.95", "1.48", "1.32 (unfinished)", "1.32 (unfinished)", "1.35 (unfinished)"], "moved_with_spin": false, "rise_in_the_cell's_pressure_from_start_to_top_GPa": 0.25}}, {"cell": 3, "solution_energy_eV": {"r²SCAN": -1.34, "PBEsol": -1.46, "RPBE": -1.17}, "barrier_eV": {"r²SCAN": 0.55, "PBEsol": 0.56, "RPBE": 0.47}, "top_over_the_element_eV": {"r²SCAN": -0.79, "PBEsol": -0.9, "RPBE": -0.71}, "end_over_start_eV": {"r²SCAN": -0.71, "PBEsol": -0.66, "RPBE": -0.69}, "log10_of_the_hop's_rate_per_s": {"100 °C": {"r²SCAN": 5.5, "PBEsol": 5.4, "RPBE": 6.6, "spread": 1.2}, "400 °C": {"r²SCAN": 9.0, "PBEsol": 9.0, "RPBE": 9.7, "spread": 0.7}}, "in_r²SCAN": {"start's_distance_from_the_void_Å": 0.3, "at_the_start": {"neighbours": {"Ru": {"count": 2, "shortest_Å": 2.41, "mean_Å": 2.44}, "Ta": {"count": 7, "shortest_Å": 2.45, "mean_Å": 2.63}}, "charge_e": -1.36, "volume_Å³": 15.5, "moment_μB": 0.0, "atoms_near": "Ru -0.67 -1.42 -1.83; Ta 1.89 -1.38 -0.72; Ta 0.04 1.41 2.01; Ta -1.98 -0.91 1.15; Ru -1.46 2.01 -0.01; Ta 0.83 1.38 -1.92; Ta 0.72 -1.51 2.15; Ta 2.66 0.92 0.66; Ta -2.48 0.24 -1.49; Ru -0.38 -3.22 0.29; Ru 1.15 3.13 0.14"}, "host_atoms_displaced_over_1_Å_at_the_start": {}, "rise_in_the_cell's_pressure_on_insertion_GPa": 1.79, "estimated_change_at_a_relaxed_volume_eV": {"solution_energy": -0.06, "barrier": -0.04}, "at_the_top": {"neighbours": {"Ru": {"count": 2, "shortest_Å": 2.37, "mean_Å": 2.53}, "Ta": {"count": 5, "shortest_Å": 2.35, "mean_Å": 2.52}}, "charge_e": -1.19, "volume_Å³": 16.2, "moment_μB": 0.0, "atoms_near": "Ta -0.99 1.27 -1.71; Ta 0.47 -2.26 0.49; Ru 0.26 2.21 0.81; Ta 2.07 0.02 1.42; Ta -0.68 0.15 2.56; Ru -2.33 1.08 0.77; Ta -0.03 -1.44 -2.31; Ta 2.87 -0.74 -1.50; Ru 1.60 1.00 -2.85; Ru -2.10 -2.61 -0.89; Ta -3.39 -0.54 -0.93; Ta 2.55 2.38 -0.77"}, "moving_most_across_the_top": "the guest", "at_the_end": {"neighbours": {"Ru": {"count": 2, "shortest_Å": 2.39, "mean_Å": 2.43}, "Ta": {"count": 6, "shortest_Å": 2.41, "mean_Å": 2.57}}, "charge_e": -1.32, "volume_Å³": 15.9, "moment_μB": 0.0}, "jump_Å": 2.72, "neighbours_left_behind": 6, "other_atoms_that_moved_over_1_Å": ["Ta 1.1"], "band": [[0.0, 0.0], [0.1, 0.2], [0.2, 0.26], [0.4, 0.23], [0.7, 0.22], [0.7, 0.28], [1.1, 0.48], [1.5, 0.57], [2.2, -0.01], [2.6, -0.41], [2.7, -0.64]], "other_bands'_tops_eV": ["0.57", "1.31", "1.31 (unfinished)", "1.17 (unfinished)"], "moved_with_spin": false, "rise_in_the_cell's_pressure_from_start_to_top_GPa": 0.45}}, {"cell": 3, "solution_energy_eV": {"r²SCAN": -2.09, "PBEsol": -2.16, "RPBE": -1.87}, "barrier_eV": {"r²SCAN": 0.73, "PBEsol": 0.62, "RPBE": 0.65}, "top_over_the_element_eV": {"r²SCAN": -1.36, "PBEsol": -1.55, "RPBE": -1.23}, "end_over_start_eV": {"r²SCAN": 0.51, "PBEsol": 0.41, "RPBE": 0.43}, "log10_of_the_hop's_rate_per_s": {"100 °C": {"r²SCAN": 3.0, "PBEsol": 4.6, "RPBE": 4.2, "spread": 1.6}, "400 °C": {"r²SCAN": 7.7, "PBEsol": 8.5, "RPBE": 8.3, "spread": 0.8}}, "in_r²SCAN": {"start's_distance_from_the_void_Å": 0.3, "at_the_start": {"neighbours": {"Ru": {"count": 4, "shortest_Å": 2.24, "mean_Å": 2.34}, "Ta": {"count": 4, "shortest_Å": 2.44, "mean_Å": 2.7}}, "charge_e": -0.75, "volume_Å³": 14.0, "moment_μB": 0.0, "atoms_near": "Ru 1.60 -1.48 0.53; Ru -1.44 0.92 1.61; Ru -1.45 0.03 -1.89; Ru 1.76 0.39 -1.58; Ta -0.32 2.37 -0.46; Ta -0.56 -2.26 -1.11; Ta 0.38 -0.43 2.67; Ta 2.45 1.62 0.75; Ta -3.16 -0.69 -0.09; Ru -0.71 -2.80 1.48"}, "host_atoms_displaced_over_1_Å_at_the_start": {}, "rise_in_the_cell's_pressure_on_insertion_GPa": 1.75, "estimated_change_at_a_relaxed_volume_eV": {"solution_energy": -0.06, "barrier": 0.0}, "at_the_top": {"neighbours": {"Ru": {"count": 3, "shortest_Å": 2.28, "mean_Å": 2.52}, "Ta": {"count": 5, "shortest_Å": 2.41, "mean_Å": 2.52}}, "charge_e": -1.23, "volume_Å³": 15.0, "moment_μB": 0.0, "atoms_near": "Ru -1.74 -1.22 -0.83; Ru 1.71 0.07 1.64; Ta 0.41 2.33 0.46; Ta -0.14 -2.13 1.19; Ta -0.62 0.86 -2.29; Ta 2.20 0.52 -1.14; Ta -1.50 0.34 2.18; Ru -2.24 1.87 -0.03; Ru 1.03 -2.53 -1.25; Ta 2.86 -1.94 0.65"}, "moving_most_across_the_top": "the guest", "at_the_end": {"neighbours": {"Ru": {"count": 3, "shortest_Å": 2.25, "mean_Å": 2.45}, "Ta": {"count": 5, "shortest_Å": 2.41, "mean_Å": 2.55}}, "charge_e": -1.15, "volume_Å³": 15.3, "moment_μB": 0.0}, "jump_Å": 2.46, "neighbours_left_behind": 4, "other_atoms_that_moved_over_1_Å": ["Ru 1.5"], "band": [[0.0, 0.0], [0.2, 0.18], [0.8, 0.48], [1.3, 0.49], [1.7, 0.42], [2.0, 0.58], [2.3, 0.67], [2.4, 0.46], [2.5, 0.37]], "other_bands'_tops_eV": ["0.67", "1.27 (unfinished)", "1.34 (unfinished)", "1.45 (unfinished)"], "moved_with_spin": false, "rise_in_the_cell's_pressure_from_start_to_top_GPa": -0.06}}], "run_times": ["a search for paths on the learned potential PET-MAD-S 1.6 (101 atoms): 1,702 s on 16 vCPUs (Intel Xeon).", "r²SCAN relaxations and elastic bands in our DFT code, for a guest in a void, 12 runs (101 atoms): 70 to 149 s each on one H100.", "searches for saddles and their ends with a learned potential, and not DFT, 6 runs (101 atoms): 91 to 176 s each on one shared H100.", "searches for lower electronic states, and single points in r²SCAN, PBEsol and RPBE, in our DFT code, 6 runs (101 atoms): 150 to 189 s each on one H100.", "r²SCAN relaxation of an element's crystal in our DFT code (4 atoms): 27 s on 8 vCPUs (AMD EPYC).", "PBEsol relaxation of an element's crystal in our DFT code (4 atoms): 21 s on 8 vCPUs (AMD EPYC).", "RPBE relaxation of an element's crystal in our DFT code (4 atoms): 36 s on 8 vCPUs (AMD EPYC).", "searches for lower electronic states, and single points in r²SCAN, PBEsol and RPBE, in our DFT code, 3 runs (100 atoms): 46 to 56 s each on one H200."]}